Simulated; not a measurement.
{"title": "SiH₂Cl* + H* → SiH₂* + HCl(g), at an atom of a step's edge and a top atom bonded to it (C–SiH₂Cl and Si–H) on otherwise H-covered 4H-SiC(0001) with bilayer steps", "sort": "elimination from an adsorbed fragment", "process": "epitaxy on 4H-SiC from the vapour, or its doping, pretreatment or contamination", "equation": "SiH₂Cl* + H* → SiH₂* + HCl(g)", "surface": "H-covered 4H-SiC(0001) with bilayer steps: the face that ends in Si, with a strip of the top bilayer, four zigzag chains wide, that runs along ⟨11-20⟩ and repeats every eight. The slab is two atomic layers thinner between the strips. The site is at the edge that ends in atoms with one dangling bond each. At the other edge, a top atom of Si is bonded to the lower terrace, and one of C bears two H. The terraces are far narrower than an off-axis wafer's, and only one of the polytype's two sorts of bilayer is on top. Each dangling bond bears H, except at the reacting site. The site is an atom of a step's edge and a top atom bonded to it (C and Si), of which the first bears SiH₂Cl and the second H. In the equation, * marks a group on the surface.", "series": [{"series": "elimination from an adsorbed fragment, as the site changes (reaction: SiH₂Cl* + H* → SiH₂* + HCl(g); crystal: 4H-SiC; face: (0001) with bilayer steps; cover of the other sites: H)", "what_changes": "the site", "here": "at an atom of a step's edge and a top atom bonded to it (C–SiH₂Cl and Si–H)"}, {"series": "elimination from an adsorbed fragment, as the reaction changes (crystal: 4H-SiC; face: (0001) with bilayer steps; cover of the other sites: H; site: an atom of a step's edge and a top atom bonded to it)", "what_changes": "the reaction", "here": "SiH₂Cl* + H* → SiH₂* + HCl(g), at an atom of a step's edge and a top atom bonded to it (C–SiH₂Cl and Si–H)"}, {"series": "elimination from an adsorbed fragment, as the face changes (reaction: SiH₂Cl* + H* → SiH₂* + HCl(g); crystal: 4H-SiC; cover of the other sites: H; site: an atom of a step's edge and a top atom bonded to it)", "what_changes": "the face", "here": "(0001) with bilayer steps, at an atom of a step's edge and a top atom bonded to it (C–SiH₂Cl and Si–H)"}], "method": {"slab": "The slab has 6 atomic layers, and was built at the bulk's r²SCAN+rVV10 lattice constants. Its lowest two layers are held, as is the underside's ending of H. The top's reconstruction and cover were chosen, and weren't tested against others. For this record DFT relaxed all but the 96 held atoms of the slab's 227 (Si₈₁C₈₀H₆₅Cl), in a periodic cell of 12.30 by 21.30 Å at 90° (2.62 nm²) that is 22.5 Å high.", "dft": "Plane-wave PAW DFT in our DFT code, with a cutoff of 510 eV (around which the plane waves fade out), the single k-point (0.25, 0.25), Gaussian smearing of 0.02 eV and a dipole correction. Each gas is one molecule in a box, at the same cutoff. Structures were converged on r²SCAN+rVV10's own forces, to 0.03 eV/Å unless a doubt says otherwise, by our optimiser, in which a learned potential only chooses the next point. Each energy is then a single point with a search for lower electronic states, magnetic ones included. The values in HSE06-D3(BJ), rev-vdW-DF2, RPBE and ωB97M-V are such single points on r²SCAN+rVV10's structures, and not those methods' own minima or saddles. RPBE has no dispersion term, so can put a state that dispersion binds, as it does a large adsorbed molecule, far too high.", "search": "Paths were searched with the potential PET-MAD (PET-MAD-S 1.6, learned from r²SCAN without spin), with D3(BJ) added. From 2 choices of reacting atoms it relaxed 96 poses with the bonds half made, tried to climb from 3 of them to saddles, and drove the bonds from 10 other starts, and found 12 paths, repeats included. The choices were of these sorts: the group's Cl leaves with the other site's H; the group's Cl leaves with the other site's H, and its Si atom bonds to that site. 2 of the lowest paths were then tried in DFT. The record gives one that runs downhill from the gas if there is one, and otherwise the lowest, preferring those without side reactions. Each saddle has a negative curvature in DFT, and was followed down on both sides. A lower path, or another reaction altogether, may exist.", "clusters": "A value “on a cluster” is the slab's in ωB97M-V, plus the named method's less ωB97M-V's on C5H17ClSi4, which is cut from each structure around the reacting atoms, with H on its 10 cut bonds. A gas is its own cluster. Those runs are our DFT code's, all-electron and scalar-relativistic, with the functionals in x2c-TZVPPall with added diffuse functions, and with no counterpoise correction. CCSD(T) is on restricted Hartree–Fock orbitals, with a frozen core and frozen natural orbitals, in x2c-TZVPPall, and MP2 adds the step to x2c-QZVPPall with diffuse functions, without extrapolating. Whatever the cluster leaves out, such as most of a molecule's binding by dispersion, stays the hybrid's. As a test of the cut, the change from r²SCAN+rVV10 to ωB97M-V in the barrier differs by 0.04 eV between cluster and slab, or 1% of that value.", "zero_point_terms": "They are harmonic, from the vibrations of 10 atoms at and around the reacting bonds, with all the others held. Each is for r²SCAN+rVV10's own states, and needn't suit a method whose value is between others."}, "known_errors": ["This sort of step hasn't been checked against measurements. Where 17 of our saddles' energies from the gas were set against experiments, mostly for small molecules on silicon and metals, r²SCAN+rVV10 was off by 0.38 eV on average (70% of their mean size), and too low in 16. On the same structures the error was 0.30 eV (55%) in rev-vdW-DF2, 0.28 eV (51%) in RPBE.", "In 94 random steps of this kind, a second search with two to four times the tries found a path more than 0.1 eV lower, or one with no barrier, in 6, where barriers averaged 1.0 eV. Six slower ones hadn't ended, and neither search can find a mechanism that wasn't among its routes.", "On our structures, mostly of non-metals, VASP's single points repeated 133 of r²SCAN+rVV10's barriers to 0.008 eV on average (1% of their mean size), and 159 reaction energies to 0.012 eV (1%). A finer k-mesh moved such values by under 0.01 eV on average (under 1%), and by 0.17 eV at most.", "Energies are electronic ones, extrapolated to no smearing, with no zero-point, thermal or entropy terms and no spin–orbit coupling. They hold for this slab and coverage, and the slab's size wasn't varied for this case."], "reacting_bonds": {"site_and_mechanism": "the group's Cl leaves with the other site's H, and its Si atom bonds to that site", "bonds_to_form": ["Cl225–H223", "Si224–Si15"], "bonds_to_break": ["Si224–Cl225", "Si15–H223"]}, "outcome": "One saddle was found on the path.", "values": [{"quantity": "barrier", "definition": "The energy of the saddle less that of the surface before the step.", "eV": {"r²SCAN+rVV10": 2.84, "CCSD(T) on a cluster": 3.22, "HSE06-D3(BJ)": 2.88, "rev-vdW-DF2": 2.68, "RPBE": 2.46, "ωB97M-V": 3.21}, "agreement": "The slab's 4 methods with dispersion span 0.53 eV, or 19% of r²SCAN+rVV10's value.", "zero_point_term_to_add_eV": {"r²SCAN+rVV10": -0.15}}, {"quantity": "reverse barrier", "definition": "The energy of the saddle less that of the path's end.", "eV": {"r²SCAN+rVV10": 0.33, "CCSD(T) on a cluster": 0.56, "HSE06-D3(BJ)": 0.38, "rev-vdW-DF2": 0.33, "RPBE": 0.4, "ωB97M-V": 0.51}, "agreement": "The slab's 4 methods with dispersion span 0.18 eV, or 55% of r²SCAN+rVV10's value.", "zero_point_term_to_add_eV": {"r²SCAN+rVV10": -0.05}}, {"quantity": "reaction energy", "definition": "The energy of the products apart less that of the surface before the step. It's negative where the step releases energy. The surface after was relaxed from this path's end, and may not be in its lowest form.", "eV": {"r²SCAN+rVV10": 2.73, "CCSD(T) on a cluster": 2.81, "HSE06-D3(BJ)": 2.77, "rev-vdW-DF2": 2.58, "RPBE": 2.08, "ωB97M-V": 2.87}, "agreement": "The slab's 4 methods with dispersion agree on the sign, and span 0.29 eV, or 11% of r²SCAN+rVV10's value. RPBE, without dispersion, has the same sign as r²SCAN+rVV10.", "zero_point_term_to_add_eV": {"r²SCAN+rVV10": -0.13}}, {"quantity": "reaction energy before anything leaves", "definition": "The energy of the path's end less that of the surface before the step.", "eV": {"r²SCAN+rVV10": 2.51, "CCSD(T) on a cluster": 2.66, "HSE06-D3(BJ)": 2.49, "rev-vdW-DF2": 2.35, "RPBE": 2.07, "ωB97M-V": 2.69}, "agreement": "The slab's 4 methods with dispersion agree on the sign, and span 0.34 eV, or 14% of r²SCAN+rVV10's value. RPBE, without dispersion, has the same sign as r²SCAN+rVV10.", "zero_point_term_to_add_eV": {"r²SCAN+rVV10": -0.1}}, {"quantity": "desorption energy of what leaves", "definition": "The energy of the products apart less that of the path's end. It includes the surface's relaxation afterwards, and no barrier to it was searched for.", "eV": {"r²SCAN+rVV10": 0.23, "CCSD(T) on a cluster": 0.15, "HSE06-D3(BJ)": 0.28, "rev-vdW-DF2": 0.23, "RPBE": 0.02, "ωB97M-V": 0.18}, "agreement": "The slab's 4 methods with dispersion agree on the sign, and span 0.10 eV, or 43% of r²SCAN+rVV10's value.", "zero_point_term_to_add_eV": {"r²SCAN+rVV10": -0.03}}], "rate_constants": {"about": "log₁₀ of rates in s⁻¹ over one saddle at one site, by harmonic transition-state theory. Each takes its method's energies, and r²SCAN+rVV10's quantum vibrations of the atoms that the zero-point terms cover, with those under 50 cm⁻¹ raised to that. The spread is that of the methods with dispersion. It isn't the whole error, since tunnelling, other paths, anharmonic motion and the other atoms' entropy are left out. None is given where a barrier is too low for the theory, or from a molecule that the method binds by under 3kT. They haven't been checked against measurements, and aren't rates of growth or etching.", "tables": [{"of": "From the surface before the step over the saddle.", "rates": [{"celsius": 1100, "log10_per_second": {"r²SCAN+rVV10": 4.0, "CCSD(T) on a cluster": 2.6, "HSE06-D3(BJ)": 3.9, "rev-vdW-DF2": 4.6, "RPBE": 5.4, "ωB97M-V": 2.7}, "spread_in_decades": 2.0}, {"celsius": 1350, "log10_per_second": {"r²SCAN+rVV10": 5.6, "CCSD(T) on a cluster": 4.4, "HSE06-D3(BJ)": 5.5, "rev-vdW-DF2": 6.1, "RPBE": 6.8, "ωB97M-V": 4.5}, "spread_in_decades": 1.7}, {"celsius": 1600, "log10_per_second": {"r²SCAN+rVV10": 6.8, "CCSD(T) on a cluster": 5.7, "HSE06-D3(BJ)": 6.7, "rev-vdW-DF2": 7.2, "RPBE": 7.8, "ωB97M-V": 5.8}, "spread_in_decades": 1.5}]}]}, "notes": ["The search met a form of the surface 0.12 eV below the one that it began from, and energies count from the lower. A state that doesn't share that form may be too high by about as much."], "states": {"about": "All of these are r²SCAN+rVV10's, unless a key names another method. An atom's number is its place in the cell, and a bonded neighbour is any atom within about 1.3 times the sum of the covalent radii, which at a saddle can be a mere contact. Energies count from the surface before the step, with any arriving gas far away. An imaginary wavenumber is from DFT's curvature along a direction that the optimiser's model gave, so its size is a lower limit. Stiff vibrations are the harmonic ones above 1300 cm⁻¹, of the atoms around the reacting bonds alone. Bader's charges are left out where their basins were doubtful, and on a slab with covalent bonds between like atoms, where their signs can mislead. Löwdin's are on another scale, and are too positive by the electrons that their orbitals miss, as their mean shows. A slab's gap and edges are those of the whole thin slab at its k-points, surface states and underside included, so they aren't the material's own. Those points omit Γ, so they can overstate even the slab's gap, and serve only to compare states. Where a molecule has no bound empty level, its LUMO is a state of its box. The dipole is the whole cell's, and is positive where its positive end is on top.", "in_order": [{"state": "the surface before the step", "is": "a minimum", "energy_eV": 0.0, "lengths_Å": {"Cl225–H223": 3.96, "Si224–Si15": 2.94, "Si224–Cl225": 2.07, "Si15–H223": 1.49}, "stiff_vibrations_per_cm": [2179, 2212, 2327, 3018], "bonded_neighbours_Å": {"Si15": "H223 1.49, C31 1.88, C27 1.88, C30 1.90", "H223": "Si15 1.49", "Si224": "H227 1.46, H226 1.48, C30 1.90, Cl225 2.07", "Cl225": "Si224 2.07"}, "loewdin_charges_e": {"Si15": 0.96, "H223": -0.1, "Si224": 0.88, "Cl225": -0.26, "mean of all atoms": 0.04}, "gap_eV": {"r²SCAN+rVV10": 3.36, "HSE06-D3(BJ)": 3.98}, "band_edges_from_the_vacuum_eV": {"r²SCAN+rVV10": {"highest_filled": -6.06, "lowest_empty": -2.71}, "HSE06-D3(BJ)": {"highest_filled": -6.45, "lowest_empty": -2.47}}, "dipole_e_Å": -2.55}, {"state": "the path's start", "is": "a minimum", "energy_eV": 0.0, "lengths_Å": {"Cl225–H223": 3.96, "Si224–Si15": 2.94, "Si224–Cl225": 2.07, "Si15–H223": 1.49}, "stiff_vibrations_per_cm": [2179, 2212, 2327, 3018], "bonded_neighbours_Å": {"Si15": "H223 1.49, C31 1.88, C27 1.88, C30 1.90", "H223": "Si15 1.49", "Si224": "H227 1.46, H226 1.48, C30 1.90, Cl225 2.07", "Cl225": "Si224 2.07"}, "loewdin_charges_e": {"Si15": 0.96, "H223": -0.1, "Si224": 0.88, "Cl225": -0.26, "mean of all atoms": 0.04}, "gap_eV": {"r²SCAN+rVV10": 3.36, "HSE06-D3(BJ)": 3.98}, "dipole_e_Å": -2.55}, {"state": "the saddle", "is": "a saddle", "energy_eV": 2.84, "lengths_Å": {"Cl225–H223": 1.65, "Si224–Si15": 2.35, "Si224–Cl225": 2.86, "Si15–H223": 1.95}, "angles_deg": {"Si224–Cl225–H223": 36, "Si15–H223–Cl225": 164, "Cl225–Si224–Si15": 86, "H223–Si15–Si224": 49}, "imaginary_wavenumber_per_cm": 769, "stiff_vibrations_per_cm": [2276, 2302, 3021], "bonded_neighbours_Å": {"Si15": "C27 1.86, C31 1.86, C30 1.88, Si224 2.35", "H223": "Cl225 1.65, Si224 1.81", "Si224": "H227 1.47, H226 1.47, H223 1.81, C30 1.89, Si15 2.35", "Cl225": "H223 1.65"}, "loewdin_charges_e": {"Si15": 0.91, "H223": 0.1, "Si224": 0.8, "Cl225": -0.47, "mean of all atoms": 0.04}, "gap_eV": {"r²SCAN+rVV10": 2.92, "HSE06-D3(BJ)": 3.54}, "dipole_e_Å": -3.06}, {"state": "the path's end", "is": "a minimum", "energy_eV": 2.51, "lengths_Å": {"Cl225–H223": 1.31, "Si224–Si15": 2.28, "Si224–Cl225": 3.85, "Si15–H223": 2.62}, "stiff_vibrations_per_cm": [2210, 2253, 2459, 3025], "bonded_neighbours_Å": {"Si15": "C27 1.87, C31 1.87, C30 1.89, Si224 2.28", "H223": "Cl225 1.31", "Si224": "H227 1.48, H226 1.48, C30 1.90, Si15 2.28", "Cl225": "H223 1.31"}, "loewdin_charges_e": {"Si15": 0.81, "H223": 0.21, "Si224": 0.57, "Cl225": -0.23, "mean of all atoms": 0.04}, "gap_eV": {"r²SCAN+rVV10": 3.28, "HSE06-D3(BJ)": 3.88}, "dipole_e_Å": -2.67}, {"state": "the surface after the step", "is": "a minimum", "lengths_Å": {"Si224–Si15": 2.25}, "stiff_vibrations_per_cm": [2203, 2248, 3023], "bonded_neighbours_Å": {"Si15": "C31 1.88, C27 1.88, C30 1.90, Si224 2.25", "Si224": "H227 1.48, H226 1.48, C30 1.91, Si15 2.25"}, "loewdin_charges_e": {"Si15": 0.8, "Si224": 0.55, "mean of all atoms": 0.04}, "gap_eV": {"r²SCAN+rVV10": 3.19, "HSE06-D3(BJ)": 3.78}, "band_edges_from_the_vacuum_eV": {"r²SCAN+rVV10": {"highest_filled": -5.79, "lowest_empty": -2.59}, "HSE06-D3(BJ)": {"highest_filled": -6.12, "lowest_empty": -2.34}}, "dipole_e_Å": -2.34}, {"state": "the leaving gas", "is": "a molecule of HCl", "lengths_Å": {"Cl225–H223": 1.28}, "stiff_vibrations_per_cm": [2970], "bonded_neighbours_Å": {"H223": "Cl225 1.28", "Cl225": "H223 1.28"}, "loewdin_charges_e": {"H223": 0.28, "Cl225": -0.19, "mean of all atoms": 0.05}, "homo_lumo_gap_eV": {"r²SCAN+rVV10": 7.77, "HSE06-D3(BJ)": 8.29}}]}, "structures": {"about": "Positions in Å of the reacting groups and the atoms that hold them, with the vacuum along +z. The slab is periodic in its plane, so two bonded atoms may be printed a cell apart. The minima and saddles are r²SCAN+rVV10's.", "the path's start": "Si15 6.16 8.75 12.77; C27 6.15 6.99 12.11; C30 4.61 9.72 12.22; C31 7.69 9.62 12.12; H223 6.17 8.69 14.25; Si224 4.73 11.24 13.35; Cl225 3.25 11.31 14.81; H226 6.01 11.18 14.10; H227 4.61 12.57 12.75", "the saddle": "Si15 6.15 8.77 12.67; C27 6.15 6.97 12.17; C30 4.59 9.67 12.14; C31 7.71 9.63 12.10; H223 6.24 9.41 14.51; Si224 5.08 10.56 13.73; Cl225 6.76 9.99 15.97; H226 5.92 11.77 13.62; H227 3.99 10.67 14.71", "the path's end": "Si15 6.16 8.77 12.70; C27 6.16 6.97 12.18; C30 4.59 9.66 12.13; C31 7.71 9.63 12.09; H223 6.22 8.69 15.32; Si224 5.11 10.49 13.76; Cl225 6.47 8.12 16.47; H226 5.93 11.73 13.73; H227 4.07 10.58 14.80"}, "run_times": ["relaxations with the learned potential PET-MAD and D3(BJ) (227 atoms): 60 s on 8 vCPUs (Intel Xeon).", "search for the step's paths with the learned potential PET-MAD and D3(BJ) (227 atoms): 5,081 s on 16 vCPUs (AMD EPYC).", "r²SCAN+rVV10 relaxation in our DFT code, with the learned potential PET-MAD choosing the steps, 2 runs (225 to 227 atoms): 201 to 311 s each on 16 vCPUs (AMD EPYC 9755, Intel Xeon).", "r²SCAN+rVV10 single point in our DFT code, with a search for lower electronic states, 6 runs (225 to 227 atoms): 142 to 540 s each on 16 vCPUs (AMD EPYC, Intel Xeon).", "r²SCAN+rVV10 search for saddles and their ends in our DFT code, with the learned potential PET-MAD choosing the steps (227 atoms): 5,629 s on 16 vCPUs (AMD EPYC).", "r²SCAN+rVV10 relaxation of a molecule in our DFT code, with the learned potential PET-MAD choosing the steps (2 atoms): 43 s on 8 vCPUs (Intel Xeon).", "r²SCAN+rVV10 single point of a molecule in our DFT code, with a search for lower electronic states (2 atoms): 48 s on 8 vCPUs (Intel Xeon).", "rev-vdW-DF2 single point of a molecule in our DFT code, with a search for lower electronic states (2 atoms): 23 s on 8 vCPUs (Intel Xeon).", "RPBE single point of a molecule in our DFT code, with a search for lower electronic states (2 atoms): 12 s on 8 vCPUs (Intel Xeon).", "HSE06-D3(BJ) single point of a molecule in our DFT code, with a search for lower electronic states (2 atoms): 36 s on 8 vCPUs (Intel Xeon).", "ωB97M-V single point of a molecule in our DFT code, with a search for lower electronic states (2 atoms): 53 s on 8 vCPUs (Intel Xeon).", "rev-vdW-DF2 single point in our DFT code, with a search for lower electronic states (227 atoms): 126 s on 16 vCPUs (AMD EPYC).", "RPBE single point in our DFT code, with a search for lower electronic states (227 atoms): 72 s on 16 vCPUs (AMD EPYC).", "HSE06-D3(BJ) single point in our DFT code, with a search for lower electronic states (227 atoms): 2,581 s on 16 vCPUs (Intel Xeon).", "a run of our DFT code that needed more memory, 2 runs (225 to 227 atoms): 1,815 to 3,710 s each on 16 vCPUs (Intel Xeon).", "ωB97M-V single point in our DFT code, with a search for lower electronic states (227 atoms): 2,594 s on 32 vCPUs (Intel Xeon).", "rev-vdW-DF2 single points on 4 structures in our DFT code, with a search for lower electronic states (227 atoms): 568 s on 16 vCPUs (Intel Xeon).", "RPBE single points on 4 structures in our DFT code, with a search for lower electronic states (227 atoms): 411 s on 16 vCPUs (AMD EPYC).", "HSE06-D3(BJ) single points on 4 structures in our DFT code, with a search for lower electronic states (227 atoms): 5,723 s on 16 vCPUs (Intel Xeon).", "ωB97M-V single points on 4 structures in our DFT code, with a search for lower electronic states (227 atoms): 14,692 s on 32 vCPUs (Intel Xeon).", "r²SCAN+rVV10 force constants by finite differences in our DFT code, 5 runs (225 to 227 atoms): 638 to 1,534 s each on 16 vCPUs (AMD EPYC, Intel Xeon).", "r²SCAN+rVV10 force constants by finite differences in our DFT code (2 atoms): 58 s on 8 vCPUs (Intel Xeon).", "single points of a molecule or a capped cluster in HSE06-D3(BJ), ωB97M-V, r²SCAN+rVV10, in a triple-zeta basis, in our DFT code, 5 runs (2 to 27 atoms): 3 to 218 s each on 8 vCPUs (AMD EPYC 9755, Intel Xeon).", "CCSD(T) of a molecule or a capped cluster in a triple-zeta basis, with MP2 in a quadruple-zeta one, in our DFT code, 3 runs (27 atoms): 120 to 188 s each on 32 vCPUs (AMD EPYC).", "CCSD(T) of a molecule or a capped cluster in a triple-zeta basis, with MP2 in a quadruple-zeta one, in our DFT code (25 atoms): 318 s on 16 vCPUs (AMD EPYC 9755).", "CCSD(T) of a molecule or a capped cluster in a triple-zeta basis, with MP2 in a quadruple-zeta one, in our DFT code (2 atoms): 5 s on 8 vCPUs (AMD EPYC)."]}